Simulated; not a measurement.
{"material": "amorphous SiO₂/largely crystalline HfO₂ with an oxide layer of 75% Al and 25% W", "family": "dipole layers between amorphous silica and largely crystalline hafnia", "design": {"dopant": "W", "codopant": "Al", "share": 75}, "added_cations_1e14_per_cm2": {"Al": 5.44, "W": 1.81}, "method": "Learned potentials made this structure. NEP89 quenched the two films, and PET-MAD relaxed them, and then, with every mass set to 25 u, melted the middle of the stack at 5000 K, held it at 3200 K for 4.5 ps, cooled it to 1400 K in 9 ps and then to 100 K, and relaxed it. r²SCAN at 500 eV (PAW, Γ point, dipole correction) then relaxed it for up to 12 steps, towards 0.12 eV/Å. Atoms tagged 0 stayed where the potentials put them, and those tagged 2 moved as one body. The undoped stacks' and crystalline oxides' values were calculated beforehand in the DFT code, with the same PAW files. A threshold shift is the vacuum step of a blank, which is the same stack with a layer of HfO₂, less this stack's.", "check_against_measurements": "This method missed its check: for six elements, differences between mean shifts were 0.32 V off, where 0.25 was allowed and predicting no change gives 0.44. That supports a large change's direction, and not its size. The other quantities are unchecked. Measured with Al alone, in other stacks: +40 mV for each 10¹⁴/cm² (Suarez-Segovia et al., IEEE Electron Device Letters), and +0.12 V for 0.56 nm of its oxide (Zheng et al., IEEE Transactions on Electron Devices, 2022). No measured shift was compared for W.", "limits": "There is no silicon channel, gate metal or fixed charge, and the layer was put at the interface by hand. The potentials have no explicit long-range electrostatics. PET-MAD's energies favour large dipoles more than r²SCAN's do, so it probably exaggerates differences between layers. The slab's free faces can set its gap. The melt's height is fixed by an assumed volume for each oxide, which the added thickness mostly repeats.", "note": "This is one small glass. Its step scatters from glass to glass by 0.6 to 1.2 V, depending on the layer, so only the mean of many is a prediction. A state's shares are as the DFT code divides it among the atoms, and another division would give other shares.", "zero_of_the_shifts": "The blank only adds HfO₂ to HfO₂, which should shift nothing, yet its vacuum step lies 0.26 ± 0.05 V from that of the stack with no layer, for an unknown cause. So the zero of these shifts is unsure by about that much, and those from the blank were mostly more negative than the measured ones.", "threshold_shift_of_all_cells_V": {"mean": 0.065, "standard_error": 0.077, "cells": 125, "mean_from_the_stack_with_no_layer": 0.329}, "r2SCAN": {"vacuum_step_hafnia_less_silica_eV": -2.624, "slab_gap_eV": 3.469, "highest_filled_state_shares": {"O": 0.95, "Si": 0.04, "Hf": 0.0, "Al": 0.01, "W": 0.0}, "lowest_empty_state_shares": {"O": 0.39, "Si": 0.0, "Hf": 0.04, "Al": 0.02, "W": 0.54}, "threshold_shift_V": 0.762, "largest_force_left_eV_per_angstrom": 0.092, "dopants": {"Al": {"effective_coordination_number": 4.26, "oxygen_bond_angstrom": 1.79, "share_of_its_oxygens_on_Si": 0.32, "share_of_its_oxygens_on_Hf": 0.52}, "W": {"effective_coordination_number": 4.23, "oxygen_bond_angstrom": 1.816, "share_of_its_oxygens_on_Si": 0.22, "share_of_its_oxygens_on_Hf": 0.22}}, "Si_O_Si_bridges": 42, "oxygens_on_one_Si": 12, "O_O_bonds": 0}, "structure_from_the_learned_potentials": {"cell_angstrom": [10.5, 10.5, 29.0], "elements": "O O O O Si O Si O O O O O Si O O Si Si Si O Si Si O O O Si O Si O O Si O O O Si O O O O O Si Si O O Si O O O O O Si Si O O O O O O Si Si O Si O O O Si Si O O Si O O Si O Hf Hf O O O O O O O O O O O O Hf O O Hf Hf O O O Hf Hf O O Hf O Hf Hf O Hf Hf Hf Hf O O Hf O Hf O O O O O O O O O O Hf O O O O Hf Hf Hf Hf O O O O Hf O Hf O O Hf O O O Al O O Al O O O O O O O O O W O W Al Al O Al Al O", "tags": "01001111001000010100011011110001001000001110110010001011111100011010110121211222221112211222122211121112112111222212111121112122211212222221211111111111111111111111111", "positions_angstrom": [[7.958, 3.794, 7.607], [2.613, 9.032, 10.905], [5.118, 6.359, 5.307], [9.864, 5.05, 6.056], [2.86, 9.775, 9.474], [0.754, 2.925, 9.738], [4.074, 3.078, 10.671], [6.25, 8.644, 9.964], [9.252, 0.925, 7.758], [0.346, 1.408, 5.625], [4.97, 4.225, 11.448], [6.62, 9.999, 7.621], [1.799, 3.466, 8.569], [5.679, 4.941, 7.396], [5.818, 0.955, 5.448], [0.59, 6.812, 13.747], [1.825, 1.175, 6.303], [5.087, 8.393, 14.079], [1.164, 7.209, 6.514], [4.845, 2.131, 5.999], [5.746, 4.946, 5.763], [6.633, 4.032, 9.617], [5.127, 1.852, 10.319], [1.703, 10.051, 6.308], [0.836, 1.415, 10.322], [6.3, 9.509, 14.469], [8.326, 6.642, 12.05], [7.407, 5.265, 12.046], [5.318, 7.782, 7.636], [0.31, 5.913, 7.088], [3.46, 8.271, 5.962], [3.02, 2.559, 11.727], [8.858, 8.914, 8.787], [5.643, 9.071, 8.57], [3.868, 9.126, 14.884], [2.117, 8.838, 8.387], [7.311, 4.863, 5.298], [4.976, 3.59, 5.247], [1.847, 2.175, 7.591], [2.095, 8.552, 6.788], [9.546, 7.542, 9.377], [0.192, 9.354, 12.237], [7.551, 0.725, 9.815], [9.296, 1.217, 6.129], [9.607, 6.536, 13.098], [3.254, 3.643, 9.336], [4.357, 10.012, 8.888], [9.771, 6.56, 8.113], [8.727, 6.705, 10.47], [6.4, 3.652, 8.08], [5.002, 7.804, 6.036], [8.697, 2.614, 5.553], [0.447, 7.85, 10.123], [8.28, 0.032, 5.579], [10.093, 0.432, 10.041], [6.344, 0.186, 12.078], [1.573, 7.204, 12.494], [8.844, 0.061, 9.067], [6.555, 1.339, 10.963], [1.196, 5.549, 14.484], [6.719, 10.214, 5.984], [3.318, 1.574, 5.725], [5.481, 2.404, 7.509], [0.853, 1.396, 11.976], [0.417, 0.217, 13.047], [8.514, 4.124, 6.11], [2.17, 0.714, 9.719], [6.064, 8.851, 5.359], [6.59, 4.132, 11.24], [7.543, 7.976, 12.4], [1.253, 4.799, 7.82], [1.232, 8.35, 11.422], [6.224, 2.375, 21.93], [8.611, 9.387, 19.635], [7.689, 2.372, 23.322], [1.917, 5.948, 18.201], [10.336, 2.288, 18.101], [0.971, 5.875, 21.933], [0.971, 9.379, 21.93], [0.974, 2.378, 21.939], [8.947, 9.388, 21.732], [3.735, 7.629, 23.689], [7.603, 2.004, 17.683], [4.529, 5.288, 18.057], [2.391, 0.731, 19.354], [6.541, 4.12, 23.752], [3.698, 9.389, 21.733], [0.779, 7.584, 18.546], [10.028, 7.622, 20.136], [3.733, 4.127, 23.699], [5.111, 7.623, 22.223], [7.694, 5.872, 23.321], [9.898, 5.95, 18.133], [1.296, 7.628, 23.742], [8.949, 2.376, 21.74], [5.105, 0.625, 22.222], [3.441, 5.857, 19.617], [5.338, 0.743, 16.339], [1.121, 0.588, 16.326], [10.355, 0.628, 22.224], [4.817, 0.595, 20.102], [3.629, 2.409, 19.715], [3.465, 9.356, 19.565], [6.546, 7.623, 23.748], [8.604, 5.845, 19.68], [2.071, 9.336, 15.568], [7.694, 9.377, 23.318], [6.095, 0.632, 18.367], [10.02, 9.274, 18.168], [10.049, 0.604, 20.036], [2.443, 5.875, 23.318], [6.221, 9.374, 21.933], [2.442, 2.376, 23.327], [8.981, 4.127, 23.696], [5.018, 2.471, 18.311], [1.289, 0.625, 23.751], [9.158, 3.336, 15.732], [4.822, 7.56, 19.93], [1.418, 3.665, 16.538], [7.452, 4.196, 19.299], [8.98, 0.624, 23.697], [2.263, 3.882, 19.542], [6.149, 6.974, 17.215], [0.197, 2.226, 15.454], [6.538, 0.625, 23.748], [0.764, 8.078, 14.852], [3.731, 0.628, 23.695], [1.293, 4.129, 23.753], [10.358, 7.628, 22.22], [8.713, 2.356, 19.473], [0.717, 4.295, 18.28], [10.357, 4.124, 22.228], [7.253, 9.452, 18.154], [8.948, 5.878, 21.736], [8.985, 7.629, 23.689], [3.701, 5.873, 21.736], [2.442, 9.38, 23.317], [3.698, 2.38, 21.741], [5.106, 4.121, 22.227], [7.532, 0.74, 19.895], [6.222, 5.871, 21.937], [0.723, 0.412, 18.303], [3.488, 7.102, 16.41], [6.98, 2.023, 14.761], [9.928, 0.876, 14.108], [6.288, 8.922, 11.665], [4.819, 4.167, 20.163], [1.904, 0.119, 13.799], [2.618, 1.73, 13.156], [2.018, 9.129, 17.746], [1.755, 2.834, 14.234], [9.968, 4.101, 20.038], [4.832, 9.398, 18.185], [2.265, 7.709, 19.921], [7.499, 7.517, 19.65], [5.468, 6.919, 14.65], [3.923, 4.652, 15.382], [4.861, 8.405, 12.525], [4.849, 6.062, 16.202], [7.164, 2.666, 11.703], [5.735, 0.76, 14.636], [6.099, 8.065, 18.556], [7.52, 3.061, 16.181], [6.397, 4.307, 16.669], [5.845, 4.08, 18.383], [2.234, 4.337, 15.093], [4.269, 1.417, 13.864]]}, "structure_after_r2SCAN": {"cell_angstrom": [10.5, 10.5, 29.0], "elements": "O O O O Si O Si O O O O O Si O O Si Si Si O Si Si O O O Si O Si O O Si O O O Si O O O O O Si Si O O Si O O O O O Si Si O O O O O O Si Si O Si O O O Si Si O O Si O O Si O Hf Hf O O O O O O O O O O O O Hf O O Hf Hf O O O Hf Hf O O Hf O Hf Hf O Hf Hf Hf Hf O O Hf O Hf O O O O O O O O O O Hf O O O O Hf Hf Hf Hf O O O O Hf O Hf O O Hf O O O Al O O Al O O O O O O O O O W O W Al Al O Al Al O", "tags": "01001111001000010100011011110001001000001110110010001011111100011010110121211222221112211222122211121112112111222212111121112122211212222221211111111111111111111111111", "positions_angstrom": [[7.958, 3.794, 7.607], [2.544, 9.003, 10.91], [5.118, 6.359, 5.307], [9.864, 5.05, 6.056], [2.858, 9.751, 9.479], [0.739, 2.899, 9.73], [3.988, 3.023, 10.716], [6.239, 8.634, 9.965], [9.252, 0.925, 7.758], [0.346, 1.408, 5.625], [4.915, 4.158, 11.46], [6.62, 9.999, 7.621], [1.799, 3.466, 8.569], [5.679, 4.941, 7.396], [5.818, 0.955, 5.448], [0.444, 6.624, 13.652], [1.825, 1.175, 6.303], [4.759, 8.035, 13.945], [1.164, 7.209, 6.514], [4.845, 2.131, 5.999], [5.746, 4.946, 5.763], [6.602, 3.895, 9.637], [5.017, 1.752, 10.42], [1.703, 10.051, 6.308], [0.814, 1.374, 10.264], [5.962, 9.128, 14.414], [8.218, 6.561, 11.973], [7.339, 5.181, 11.987], [5.318, 7.782, 7.636], [0.31, 5.913, 7.088], [3.46, 8.271, 5.962], [2.89, 2.59, 11.766], [8.858, 8.914, 8.787], [5.643, 9.071, 8.57], [3.484, 8.72, 14.688], [2.117, 8.838, 8.387], [7.311, 4.863, 5.298], [4.976, 3.59, 5.247], [1.847, 2.175, 7.591], [2.095, 8.552, 6.788], [9.513, 7.525, 9.36], [0.055, 9.169, 12.117], [7.495, 0.661, 9.882], [9.296, 1.217, 6.129], [9.509, 6.369, 12.96], [3.238, 3.61, 9.354], [4.357, 10.012, 8.888], [9.771, 6.56, 8.113], [8.607, 6.725, 10.408], [6.4, 3.652, 8.08], [5.002, 7.804, 6.036], [8.697, 2.614, 5.553], [0.453, 7.69, 10.078], [8.28, 0.032, 5.579], [10.042, 0.428, 10.032], [6.202, 0.057, 12.147], [1.511, 7.088, 12.49], [8.791, 0.057, 9.058], [6.458, 1.235, 11.023], [0.954, 5.344, 14.427], [6.719, 10.214, 5.984], [3.318, 1.574, 5.725], [5.481, 2.404, 7.509], [0.862, 1.197, 11.925], [0.226, 0.028, 12.925], [8.514, 4.124, 6.11], [2.162, 0.691, 9.687], [6.064, 8.851, 5.359], [6.522, 4.02, 11.247], [7.447, 7.868, 12.428], [1.253, 4.799, 7.82], [1.198, 8.221, 11.38], [5.516, 1.921, 21.801], [7.989, 8.953, 19.501], [6.981, 1.919, 23.194], [1.298, 5.532, 18.054], [9.778, 1.878, 18.068], [0.263, 5.422, 21.804], [0.263, 8.926, 21.801], [0.266, 1.925, 21.811], [8.239, 8.935, 21.604], [3.027, 7.175, 23.56], [7.056, 1.576, 17.586], [3.954, 4.862, 17.932], [1.747, 0.302, 19.268], [5.833, 3.667, 23.623], [2.99, 8.936, 21.605], [0.158, 7.162, 18.401], [9.388, 7.175, 19.998], [3.025, 3.673, 23.571], [4.403, 7.17, 22.095], [6.986, 5.418, 23.193], [9.265, 5.529, 18.008], [0.588, 7.174, 23.613], [8.241, 1.922, 21.612], [4.397, 0.172, 22.093], [2.808, 5.401, 19.455], [4.917, 0.353, 16.152], [0.607, 0.282, 16.253], [9.647, 0.175, 22.096], [4.17, 0.154, 19.966], [2.988, 1.972, 19.577], [2.826, 8.923, 19.418], [5.838, 7.17, 23.619], [7.95, 5.42, 19.536], [1.751, 9.081, 15.497], [6.986, 8.923, 23.19], [5.496, 0.204, 18.227], [9.411, 8.854, 18.039], [9.397, 0.151, 19.924], [1.735, 5.422, 23.19], [5.513, 8.921, 21.805], [1.734, 1.923, 23.198], [8.273, 3.674, 23.567], [4.396, 2.025, 18.174], [0.581, 0.172, 23.622], [8.76, 2.983, 15.786], [4.172, 7.128, 19.795], [0.951, 3.32, 16.446], [6.8, 3.76, 19.207], [8.272, 0.171, 23.568], [1.625, 3.449, 19.392], [5.696, 6.493, 17.185], [-0.2, 1.908, 15.299], [5.83, 0.172, 23.619], [0.464, 7.857, 14.789], [3.023, 0.175, 23.567], [0.585, 3.676, 23.625], [9.65, 7.175, 22.091], [8.1, 1.922, 19.368], [0.075, 3.88, 18.133], [9.649, 3.671, 22.099], [6.638, 9.004, 18.032], [8.24, 5.424, 21.607], [8.277, 7.176, 23.56], [2.993, 5.42, 21.607], [1.734, 8.926, 23.188], [2.99, 1.927, 21.613], [4.398, 3.668, 22.098], [6.89, 0.303, 19.77], [5.514, 5.418, 21.808], [0.106, -0.006, 18.189], [3.063, 6.768, 16.332], [6.684, 1.641, 14.687], [9.597, 0.692, 13.831], [6.188, 8.781, 11.675], [4.153, 3.707, 20.04], [1.61, -0.073, 13.832], [2.362, 1.589, 13.05], [1.442, 8.75, 17.654], [1.396, 2.579, 14.153], [9.309, 3.695, 19.926], [4.219, 8.965, 18.043], [1.617, 7.28, 19.787], [6.853, 7.108, 19.6], [5.056, 6.553, 14.552], [3.528, 4.27, 15.299], [4.729, 8.118, 12.374], [4.399, 5.706, 16.093], [7.07, 2.56, 11.765], [5.431, 0.401, 14.46], [5.48, 7.636, 18.472], [7.092, 2.678, 16.126], [5.905, 3.869, 16.58], [5.234, 3.631, 18.236], [1.828, 4.037, 15.058], [3.985, 1.085, 13.688]]}, "run_times": ["melt and quench of 2 cells with the learned potential PET-MAD, 64 runs (167 atoms): 2,477 to 5,431 s each on 4 vCPUs (AMD EPYC, Intel Xeon).", "r²SCAN relaxation, 128 runs (167 atoms): 90 to 1,024 s each on 16 vCPUs (AMD EPYC, Intel Xeon).", "HSE06 single point, 4 runs (167 atoms): 403 to 511 s each on 16 vCPUs (AMD EPYC)."]}